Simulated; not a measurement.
{"formula": "Rb5SbO4Cl2", "space_group": "Amm2", "property": "band gap", "method": {"name": "HSE06, without phonons or spin–orbit coupling, but for the values that name the coupling", "program": "dft", "known_error": "In our tests on crystals other than halides to which it gave 4 to 6 eV, HSE06 missed 14 measured band gaps by 0.4 eV on average, nearly always too narrow, and 28 edges of absorption by as much, either way."}, "notes": ["The change that spin–orbit coupling makes to the gap is from HSE06 made self-consistent with it.", "Coordinates of k are in the reciprocal axes of the conventional cell."], "values": {"band_gap_eV": 4.58, "gap_type": "indirect, but nearly direct", "valence_top_at": "zone-boundary point k = (0, 1, 0)", "conduction_bottom_at": "Γ", "least_direct_gap_eV": 4.61, "least_direct_gap_at": "Γ", "band_gap_with_spin_orbit_eV": 4.58, "least_direct_gap_with_spin_orbit_eV": 4.61}, "structure": {"cell": {"a": 8.717, "b": 10.41, "c": 6.778}, "sites": [["Rb", "2a", 0, 0, 0], ["Rb", "8f", 0.2922, 0.1786, 0.3806], ["Sb", "2b", 0.5, 0, 0.887], ["O", "4c", 0.326, 0, 0.0539], ["O", "4e", 0.5, 0.1453, 0.7187], ["Cl", "4d", 0, 0.1955, 0.6488]], "relaxed_in": "r²SCAN+rVV10", "starting_structure": "a calculated one from the Alexandria database"}, "ground_state": {"method": "r²SCAN+rVV10", "program": "dft", "energy_above_hull_meV_per_atom": 48, "band_gap_eV": 3.53, "band_gap_with_spin_orbit_eV": 3.54, "magnetic_order": "none"}, "run_times": {"this_property": ["HSE06 single point with band energies (12 atoms, 3×3×3 k-mesh, bands at 5 k-points): 8 s on 16 vCPUs (AMD EPYC).", "HSE06 single point (12 atoms, 16 k-points): 10 s on 16 vCPUs (AMD EPYC).", "HSE06+SOC single point (12 atoms, 16 k-points): 52 s on 16 vCPUs (Intel Xeon).", "Together these used 19 vCPU-minutes."]}}